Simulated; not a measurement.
{"formula": "Zr6AgIn", "space_group": "Pm-3", "property": "relaxed structure and formation energy", "method": {"name": "r²SCAN", "program": "dft", "known_error": "On alloys and other crystals with few anions or none in our tests, it missed measured formation enthalpies by 0.05 eV per atom and volumes by 1.5% on average. Its competing phases and elements may have used any of our builds. Put on one zero, their energies agreed within 0.13 meV per atom in nine of ten, but about one magnetic run in fifty ended in another state."}, "notes": ["A learned potential took the relaxation's first steps, and DFT finished it. No distortion of lower symmetry was looked for, except any that an order of spins or orbitals brings, so the crystal may be unstable against one.", "The hull is built from a list of measured and predicted phases of these elements, in the same method. Most of those were relaxed by a learned potential and then loosely by DFT, which in a few left the potential's cell as it was.", "In our tests the cohesive energies of 22 transition metals missed by 0.4 eV per atom on average, and a compound carries its elements' errors in proportion.", "The states at the Fermi level are averaged over about 0.1 eV.", "The formation energy is relative to ω-Zr (lower in r²SCAN than its usual form), fcc Ag and tetragonal In.", "Our list of phases has no other structure of this formula, so none was compared."], "values": {"formation_energy_eV_per_atom": -0.155, "energy_above_hull_meV_per_atom": 31, "cohesive_energy_eV_per_atom": 5.08, "band_gap_eV": 0.0, "states_at_fermi_level_per_eV_per_atom": 0.94, "unenhanced_sommerfeld_coefficient_mJ_per_K2_per_mol_of_atoms": 2.21, "density_g_per_cm3": 7.33, "volume_Å3_per_atom": 21.81, "magnetic_order": "none", "dimensions_of_bonding": 3, "is_polar": false, "nearest_neighbours_Å": {"Zr–Zr": 2.76, "Zr–Ag": 3.12, "Zr–In": 3.13}, "neighbours": {"Zr": "10 Zr (1 at 2.76, 1 at 2.83 and 8 at 3.42 Å), 2 Ag at 3.12 Å and 2 In at 3.13 Å", "Ag": "12 Zr at 3.12 Å [icosahedron]", "In": "12 Zr at 3.13 Å [icosahedron]"}, "lowest_mixture_of_other_formulas": [{"formula": "Zr3In", "space_group": "Pm-3m", "share_of_atoms": 0.5, "formation_energy_eV_per_atom": -0.298, "structure_is_from": "the Materials Project"}, {"formula": "Zr2Ag", "space_group": "I4/mmm", "share_of_atoms": 0.375, "formation_energy_eV_per_atom": -0.097, "structure_is_from": "the Materials Project"}, {"formula": "Zr", "share_of_atoms": 0.125}], "energy_above_that_mixture_meV_per_atom": 31}, "structure": {"cell": {"a": 5.588}, "sites": [["Zr", "6f", 0.247, 0, 0.5], ["Ag", "1a", 0, 0, 0], ["In", "1b", 0.5, 0.5, 0.5]], "relaxed_in": "r²SCAN", "before_relaxation": {"source": "a calculated one from the Alexandria database", "space_group": "Pm-3", "cell": {"a": 5.601}, "sites": [["Zr", "6f", 0.2477, 0, 0.5], ["Ag", "1a", 0, 0, 0], ["In", "1b", 0.5, 0.5, 0.5]]}}, "notes_on_the_results": {"notes": ["The relaxed crystal is itself among the listed phases, one from Alexandria.", "No lower state came from starting with parallel or opposed spins."]}, "run_times": {"relaxation_and_ground_state": ["The learned potential PET-MAD, first guess at the structure, which DFT may not use (8 atoms): 11 s on 4 vCPUs (AMD EPYC).", "r²SCAN single point, 11 runs (8 atoms): from 7 s (250 k-points, light settings) to 39 s (250 k-points, spin-polarised, light settings) on 4 vCPUs (AMD EPYC), summing to 3.3 min.", "r²SCAN single point, 6 runs (16 atoms, spin-polarised, light settings): from 12 s (5×5×5 k-mesh) to 25 s (128 k-points) on 16 vCPUs (AMD EPYC), summing to 98 s.", "r²SCAN relaxation (8 atoms, 250 k-points, 4 steps): 16 s on 4 vCPUs (AMD EPYC).", "r²SCAN single point with band energies (8 atoms, 250 k-points, bands at 98 k-points): 21 s on 4 vCPUs (AMD EPYC).", "Together these used 43 vCPU-minutes."]}}